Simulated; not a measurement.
{"formula": "FePdTeO6", "space_group": "P4_2nm", "property": "surface energy and band edges", "of": {"face": "(1 0 0)", "termination": "O, with 2 O at 0.16 Å beneath it as cut"}, "method": {"name": "r²SCAN on a slab, with HSE06 for the band edges that are marked so", "program": "dft", "known_error": "Magnets with a gap are untested, and on ten faces of other crystals ionisation energies were on average 0.8 eV too low in r²SCAN and 0.4 eV off in HSE06, and up to 1.7 and 1.1 too low."}, "notes": ["The slab was started in the crystal's magnetic order, and no other was tried at the face.", "The moments are sizes, for each element's outermost atoms, however deep those lie. Each is within a sphere whose radius is about 0.4 of its atom's shortest bond, so a change in that bond at the face changes the value by that alone.", "The cut breaks 4.6 Fe–O (2.05 Å), 4.6 Pd–O (2.07 Å) and 4.6 Te–O (1.93 Å) bonds per nm², for the two new faces together.", "The slab's atoms weren't shaken in DFT, so any distortion that orders the orbitals at the face may have been missed. In our tests with a U on six faces whose ions have a choice of orbitals, shaking lowered two surface energies, by 12 and 23%.", "The slab is bare and stoichiometric. A learned potential (PET-OMat) chose its cut and starting positions, from which r²SCAN relaxed it, with its middle held. A reconstruction may have been missed.", "The values leave out spin–orbit coupling.", "The remaining notes are on the crystal's structure and ground state.", "r²SCAN can choose the wrong magnetic order, or give one to a crystal that really has none."], "caution": "Some of these results are doubtful; see the notes after them.", "values": {"surface_energy_J_per_m2": 1.03, "ionisation_energy_eV": 7.05, "electron_affinity_eV": 6.61, "ionisation_energy_hse06_eV": 7.81, "electron_affinity_hse06_eV": 6.1, "gap_at_face_eV": 0.44, "tensile_surface_stress_averaged_over_directions_N_per_m": 1.5, "outer_atoms_move_out_from_slab_middle_A": {"O": -0.01}, "moment_within_spheres_of_topmost_atoms_μB": {"Fe": 3.52, "Pd": 0.39}, "their_moment_within_spheres_in_the_crystal_μB": {"Fe": 3.8, "Pd": 0.48}}, "structure": {"cell": {"a": 4.655, "c": 9.251}, "sites": [["Fe", "2a", 0, 0, 0], ["Pd", "2a", 0, 0, 0.3308], ["Te", "2a", 0, 0, 0.6652], ["O", "4c", 0.1864, 0.1864, 0.827], ["O", "4c", 0.1948, 0.1948, 0.5069], ["O", "4c", 0.2038, 0.2038, 0.1578]], "relaxed_in": "r²SCAN", "starting_structure": "a calculated one from the Alexandria database", "slab": {"atoms": 108, "thickness_A": 27.9, "surface_cell": {"a": 4.65, "b": 9.25, "gamma": 88.5}}}, "ground_state": {"method": "r²SCAN", "program": "dft", "energy_above_hull_meV_per_atom": 19, "magnetic_order": "antiferromagnetic", "kind_of_order_is_decided_in_this_method": false}, "notes_on_the_results": {"notes": ["In r²SCAN+U (U = 2.5 eV on Fe) the crystal has a gap of 0.19 eV. Here it's relaxed and cut without the U, which our slabs keep only for closed shells, or for magnets with a clear gap. The slab's d or f electrons may still have settled in other orbitals than the crystal's, which isn't checked directly.", "Another cut of this face gives 1.05 J/m².", "The remaining notes are on the crystal's structure and ground state.", "In its magnetic order, a distortion strains the crystal by up to 1.3% and shifts atoms by up to 0.09 Å, which is averaged out in the structure that is given.", "Without a U, the gap in r²SCAN of a compound with moments on an open d shell can be several times too narrow."]}, "run_times": {"this_property": ["The learned potential PET-OMat, first guess at the structure, which DFT may not use (36 atoms): 10 s on 4 vCPUs (Intel Xeon).", "The learned potential PET-OMat, screening and relaxations of candidate slabs, 5 runs: from 9 s (at most 96 atoms) to 9.7 min (at most 200 atoms, 8 faces) on 16 vCPUs, summing to 18 min.", "r²SCAN single point, 21 runs (spin-polarised): from 32 s (36 atoms, 112 k-points) to 9.6 min (216 atoms, 12 k-points, cell with vacuum) on 16 vCPUs, summing to 79 min.", "r²SCAN single point, 5 runs (216 atoms, spin-polarised, cell with vacuum): from 16 min (12 k-points) to 68 min (30 k-points) on 32 vCPUs (Intel Xeon), summing to 2.9 h.", "r²SCAN relaxation in a fixed cell, 12 runs (spin-polarised, cell with vacuum): from 3.2 min (108 atoms, 9 k-points, 6 steps) to 15 min (216 atoms, 6 k-points, 9 steps) on 16 vCPUs, summing to 94 min.", "r²SCAN relaxation in a fixed cell, 2 runs (216 atoms, 12 k-points, spin-polarised, cell with vacuum): 13 min (6 steps) and 41 min (12 steps) on 32 vCPUs.", "r²SCAN single point with band energies, 2 runs (216 atoms, 30 k-points, bands at 14 k-points, spin-polarised, cell with vacuum): 18 to 62 min each on 32 vCPUs.", "r²SCAN single point with band energies, 6 runs (spin-polarised): from 16 s (36 atoms, 48 k-points, bands at 1 k-point) to 23 min (180 atoms, 12 k-points, bands at 12 k-points, cell with vacuum) on 16 vCPUs, summing to 61 min.", "HSE06 single point with band energies (36 atoms, 20 k-points, bands at 4 k-points, spin-polarised): 79 s on 16 vCPUs (AMD EPYC).", "HSE06 single point, 4 runs (spin-polarised, cell with vacuum): from 7.8 min (72 atoms, 8 k-points) to 18 min (108 atoms, 4 k-points) on 16 vCPUs, summing to 50 min.", "Together these used 246 vCPU-hours.", "These runs were for 6 cuts of its faces together."]}}